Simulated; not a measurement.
{"formula": "BaCaPdAu", "space_group": "R3m", "property": "plasma frequency and Fermi velocity", "method": {"name": "r²SCAN", "program": "The DFT code and BoltzTraP2 26.3.1", "known_error": "In our tests on 28 metals, its plasma frequencies missed the measured ones by 13% in the median and were mostly too high, most of all in the magnets Fe and FeSn, at 1.7 and 2.6 times the measured."}, "notes": ["BoltzTraP2 interpolated the bands from 196 irreducible k-points. The sums over the Fermi surface are at 300 K, without spin–orbit coupling. The plasma frequency is Drude's, unscreened. All electrons are taken to have one mean free path λ, which isn't calculated. Correlations that make electrons heavier are left out."], "values": {"plasma_frequency_eV": 3.46, "rms_fermi_velocity_1e5_m_per_s": 5.54, "resistivity_times_mean_free_path_1e-16_ohm_m2": 23.5, "lowest_plasma_frequency_eV": 3.39, "highest_plasma_frequency_eV": 3.49, "resistivity_times_mean_free_path_along_best_axis_1e-16_ohm_m2": 23.2, "resistivity_times_mean_free_path_along_worst_axis_1e-16_ohm_m2": 24.2}, "structure": {"cell": {"a": 4.948, "c": 16.392}, "sites": [["Ba", "3a", 0, 0, 0], ["Ca", "3a", 0, 0, 0.4963], ["Pd", "3a", 0, 0, 0.7934], ["Au", "3a", 0, 0, 0.2109]], "relaxed_in": "r²SCAN", "starting_structure": "a calculated one from the Alexandria database"}, "ground_state": {"method": "r²SCAN", "program": "dft", "energy_above_hull_meV_per_atom": 74, "magnetic_order": "none"}, "notes_on_the_results": {"notes": ["The plasma frequency is 3.49 eV in the ab plane and 3.39 along c, with a root mean square of 3.46. On their own k-mesh, these sums have 0.43 states per eV and atom at the Fermi level.", "The resistivity times λ is 23.2 × 10⁻¹⁶ Ω m² in the ab plane and 24.2 along c, with a harmonic mean of 23.5."]}, "run_times": {"this_property": ["r²SCAN single point with band energies, 3 runs (4 atoms, 432 k-points): from 20 s (bands at 72 k-points) to 38 s (bands at 320 k-points) on 4 vCPUs (AMD EPYC), summing to 81 s.", "BoltzTraP2, band interpolation and Boltzmann transport, 2 runs (4 atoms, 4 bands): 4 s (72 irreducible k-points) and 4 s (196 irreducible k-points) on 4 vCPUs (Intel Xeon).", "Together these used 5.9 vCPU-minutes."]}}